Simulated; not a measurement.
{"formula": "CrCo3As4", "space_group": "Pm", "property": "relaxed structure and formation energy", "method": {"name": "r²SCAN", "program": "dft", "known_error": "On magnetic metals in our tests, it missed measured formation enthalpies by 0.08 eV per atom and volumes by 2% on average. Its competing phases and elements may have used any of our builds. Put on one zero, their energies agreed within 0.13 meV per atom in nine of ten, but about one magnetic run in fifty ended in another state."}, "notes": ["A learned potential took the relaxation's first steps, and DFT finished it. No distortion of lower symmetry was looked for, except any that an order of spins or orbitals brings, so the crystal may be unstable against one.", "The hull is built from a list of measured and predicted phases of these elements, in the same method. Most of those were relaxed by a learned potential and then loosely by DFT, which in a few left the potential's cell as it was.", "In our tests the cohesive energies of 22 transition metals missed by 0.4 eV per atom on average, and a compound carries its elements' errors in proportion.", "The states at the Fermi level are averaged over about 0.1 eV.", "A label such as Co1 counts that element's sites, in the structure's order.", "Our list of phases has no other structure of this formula, so none was compared.", "r²SCAN puts the magnetic metals Cr, Fe and Co too low in energy beside many of their compounds, so one that has been made can seem unstable, most of all where that element is among its competing phases. In our tests, the formation energies of CoSb, Co₂P, Zr₂Co, HfCo₂, FeGe, FeSi and Cr₃Si lay about 0.1 to 0.2 eV per atom above measured ones, but those of Pt's alloys with Cr or Fe (CrPt₃, FePt, FePt₃ and Fe₃Pt) lay about as far below.", "r²SCAN can give a metal moments that are too large, or that the real one lacks, and can choose the wrong order."], "caution": "Some of these results are doubtful; see the notes after them.", "values": {"formation_energy_eV_per_atom": -0.202, "energy_above_hull_meV_per_atom": 55, "cohesive_energy_eV_per_atom": 3.84, "band_gap_eV": 0.0, "states_at_fermi_level_per_eV_per_atom": 0.38, "unenhanced_sommerfeld_coefficient_mJ_per_K2_per_mol_of_atoms": 0.91, "density_g_per_cm3": 7.76, "volume_Å3_per_atom": 14.14, "magnetic_order": "antiferromagnetic", "kind_of_order_is_decided_in_this_method": true, "net_moment_μB_per_formula_unit": 0.0, "dimensions_of_bonding": 3, "is_polar": true, "nearest_neighbours_Å": {"Co–As": 2.34, "Cr–As": 2.43}, "neighbours": {"Cr": "6 As at 2.43 to 2.53 Å and 2 Co at 2.61 Å [CrAs₆ octahedron, angles 77 to 96°]", "Co1": "6 As at 2.38 to 2.50 Å and 2 Cr at 2.61 Å [CoAs₆ octahedron, angles 75 to 98°]", "Co2": "6 As at 2.34 to 2.41 Å and 2 Co at 2.61 and 2.63 Å [CoAs₆ octahedron, angles 78 to 97°]", "Co3": "6 As at 2.36 to 2.50 Å and 2 Co at 2.61 and 2.63 Å [CoAs₆ octahedron, angles 78 to 100°]", "As1 and As2": "5 Co at 2.37 to 2.50 Å and 1 Cr at 2.43 to 2.53 Å", "As3": "4 Co (2 at 2.36 and 2 at 2.38 Å) and 2 Cr at 2.52 Å", "As4": "4 Co (1 at 2.34, 2 at 2.44 and 1 at 2.50 Å) and 2 Cr at 2.49 Å"}, "shortest_distances_of_other_pairs_Å": {"Cr–Cr": 3.56}, "lowest_mixture_of_other_formulas": [{"formula": "CoAs2", "space_group": "P2_1/c", "share_of_atoms": 0.562, "formation_energy_eV_per_atom": -0.277, "structure_is_from": "the Materials Project"}, {"formula": "CrAs", "space_group": "P6_3/mmc", "share_of_atoms": 0.25, "formation_energy_eV_per_atom": -0.404, "structure_is_from": "the Materials Project"}, {"formula": "Co", "share_of_atoms": 0.188}], "energy_above_that_mixture_meV_per_atom": 55}, "structure": {"cell": {"a": 5.184, "b": 3.559, "c": 6.132, "beta": 90.39}, "sites": [["Cr", "1a", 0, 0, 0], ["Co", "1a", 0.4997, 0, 0.0488], ["Co", "1b", 0.4927, 0.5, 0.5064], ["Co", "1b", 0.9951, 0.5, 0.5642], ["As", "1a", 0.2217, 0, 0.3695], ["As", "1a", 0.7124, 0, 0.6845], ["As", "1b", 0.2974, 0.5, 0.8537], ["As", "1b", 0.7666, 0.5, 0.2041]], "relaxed_in": "r²SCAN", "before_relaxation": {"source": "a calculated one, made by putting other elements into a structure from the Materials Project or the Crystallography Open Database and relaxing it with the learned potential PET-OMat", "space_group": "Pm", "cell": {"a": 5.341, "b": 3.469, "c": 5.956, "beta": 90.74}, "sites": [["Cr", "1a", 0, 0, 0], ["Co", "1a", 0.4959, 0, 0.0986], ["Co", "1b", 0.4914, 0.5, 0.5052], ["Co", "1b", 0.9949, 0.5, 0.6025], ["As", "1a", 0.1934, 0, 0.3862], ["As", "1a", 0.6999, 0, 0.7071], ["As", "1b", 0.3038, 0.5, 0.8817], ["As", "1b", 0.7866, 0.5, 0.2211]]}}, "notes_on_the_results": {"notes": ["Through its 6 As, Cr shares faces with 2 Co, edges with 2 Cr and 4 Co, and corners with 12 Co. Through its 6 As, Co1 shares faces with 2 Cr, edges with 6 Co, and corners with 4 Cr and 8 Co (Co–As–Co 123 to 133°). Through its 6 As, Co2 shares faces with 2 Co, edges with 6 Co, and corners with 8 Cr and 4 Co (Co–As–Co 130 to 134°). Through its 6 As, Co3 shares faces with 2 Co, edges with 4 Cr and 2 Co, and corners with 12 Co (Co–As–Co 123 to 134°).", "The formation energy is relative to antiferromagnetic bcc Cr, ferromagnetic fcc Co (lower in r²SCAN than its usual form) and black As (not its usual form).", "Against the structure on which the magnetic orders were first compared, the lowest one's relaxation strains the crystal by up to 1.9% and shifts atoms by up to 0.07 Å."]}, "run_times": {"relaxation_and_ground_state": ["The learned potential PET-OMat, first guess at the structure, which DFT may not use (8 atoms): 15 s on 4 vCPUs (Intel Xeon).", "r²SCAN single point, 13 runs (spin-polarised): from 2.0 min (8 atoms, 400 k-points, light settings) to 28 min (16 atoms, 192 k-points, light settings) on 4 vCPUs, summing to 92 min.", "r²SCAN single point, 6 runs (spin-polarised, light settings): from 31 s to 7.0 min (both of those: 16 atoms, 192 k-points) on 16 vCPUs, summing to 20 min.", "r²SCAN single point, 5 runs (16 atoms, spin-polarised, light settings): from 66 s to 1.9 min (both of those: 192 k-points) on one H100 GPU, summing to 7.2 min.", "r²SCAN relaxation, 4 runs (spin-polarised): from 28 s (8 atoms, 336 k-points, 7 steps) to 54 s (16 atoms, 180 k-points, 6 steps) on 16 vCPUs (AMD EPYC), summing to 2.8 min.", "r²SCAN relaxation (16 atoms, 168 k-points, spin-polarised, 7 steps): 6 s on one H100 GPU.", "r²SCAN single point, 13 runs: from 18 s (8 atoms, 400 k-points, light settings) to 6.7 min (8 atoms, 768 k-points, spin-polarised) on 4 vCPUs, summing to 23 min.", "r²SCAN single point, 5 runs (spin-polarised): from 22 s (8 atoms, 756 k-points) to 34 s (16 atoms, 384 k-points) on 16 vCPUs (AMD EPYC), summing to 2.3 min.", "r²SCAN single point, with its SCF unconverged, 4 runs (16 atoms, 192 k-points, spin-polarised, light settings): 6.5 to 21 min each on 4 vCPUs, summing to 42 min.", "r²SCAN single point with band energies (16 atoms, 384 k-points, bands at 256 k-points, spin-polarised): 83 s on 16 vCPUs (AMD EPYC).", "Together these used 18 vCPU-hours and 7.3 min of an H100."]}}